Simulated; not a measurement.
{"what": "Modifying a surface, as before an etch: added H, on bare ZrN(100)", "coverage": "2 H atoms in the cell, which is 2.4 per nm², or 1/4 for each (1×1) cell of the unreconstructed face", "series": "The coverage changes, through 1, 2, 4, 6, 8, 12, 16 and 24 in the cell.", "method": "Plane-wave PAW DFT in our DFT code, with a smooth cutoff centred on 570 eV, a shifted 4×4 mesh, a dipole correction, and Gaussian smearing of 0.2 eV, extrapolated to zero. Slabs and gases were relaxed in r²SCAN+rVV10. RPBE and rev-vdW-DF2 are single points on the r²SCAN+rVV10 structures and lattice, and of those only rev-vdW-DF2 has dispersion. The cell keeps the untreated lattice, so a modified layer can be strained. Energies have no zero-point, thermal or spin–orbit terms, and none is a barrier. Each slab's energy had a search for lower electronic states, spin-polarised ones included. Each gas is the lowest of a few shapes, in each functional's own lowest spin, which needn't be the measured ground state.", "starting_surface": "Zr₃₂N₃₂, over 83.8 Å². The slab was cut from the bulk crystal, with 4 atomic layers. The lowest 2 are held at the bulk's places.", "search": "Basin hopping with short anneals, on the learned potentials PET-MAD-XS and PET-MAD-S (1.6), which have no spin, tried 7,589 structures, with the added atoms on the surface, in its bonds and beneath it. The lowest structures with other added elements were also tried here, first on a learned potential. The surface's own atoms could move, but none was added or lost. A structure didn't count if a molecule had come off (but for a hydride that hydrogen bonds hold), if two like added atoms had bonded, if one lay among the held atoms, or if it stood over 6 Å above the starting top. DFT calculated 12 of them and relaxed 3, with PET-MAD-S choosing the optimiser's steps. DFT ranked them without spin, apart from the few that had a search for lower states. The lowest in this cell needn't be the real surface's form, nor one that it can reach.", "known_errors": "This surface's values haven't been checked against measurements. On elemental metals, r²SCAN+rVV10 overbound 14 measured adatoms by a mean 12% of their bonds (0.41 eV), and RPBE erred by 5%. Against nine measured enthalpies of reactions among main-group gases, the bare electronic energies were off by a mean 2% (0.16 eV) in r²SCAN+rVV10, 8% in RPBE, 5% in rev-vdW-DF2 and 2% in HSE06. Against four of tungsten's fluorides, which also lack spin–orbit coupling, r²SCAN+rVV10 overbound by a mean 7% (0.9 eV). Removal energies haven't been checked against measurements, and aren't etch rates. They can jump by several eV between coverages, with how well the hole heals. Of about 1,600 whose remaining atoms another calculation also reached, a fifth were over 10% lower with the rest in its lowest known form. RPBE's removal energies can be far below the others'. In one test each on Si, TiN and HfO₂, relaxing the slabs in RPBE at its own volume raised them by 1, 5 and 19% (up to 0.65 eV), which closed under a fifth of that difference. A second search, twice as hard and from another seed, ended over 0.05 eV a cell above or below the first in 3 of 78 plain overlayers, and in 33 of 76 rebuilt layers. Those 33 differed by a median 3% of the mean reaction energy (0.04 eV), and four by over 10%. On the same structures and one k-point, VASP differed from our DFT code by a mean 0.7% in both 173 reaction energies (0.01 eV) and 100 removal energies (0.03 eV).", "lowest_structure_in_r²SCAN+rVV10": "The added atoms lie on the surface, and break none of its back bonds.", "reaction_energies_eV (negative is downhill)": [{"reaction": "1/2 H₂(g) → H(surface)", "mean_from_the_starting_surface": {"r²SCAN+rVV10": -0.22, "RPBE": 0.03, "rev-vdW-DF2": -0.04}, "methods_on_its_sign": "too near zero to tell", "mean_from_1_to_2_in_the_cell": {"r²SCAN+rVV10": -0.17, "RPBE": 0.08, "rev-vdW-DF2": 0.01}}, {"reaction": "H(g) → H(surface)", "mean_from_the_starting_surface": {"r²SCAN+rVV10": -2.56, "RPBE": -2.26, "rev-vdW-DF2": -2.47}, "methods_on_its_sign": "they agree"}], "taking_off_an_atom": {"about": "The energy to take one atom of the surface into the gas, alone or with ligands from within 5 Å. PET-MAD-S ranked up to 12 unlike atoms that have enough within that reach, mostly with only their own and the nearest others, and DFT relaxed what the easiest of those left behind. That had no further search, so each value is an upper bound on its reaction's energy in this cell. A lone atom was taken from a modified site. Bonds and moves are net changes, since a like atom can drop into the hole. Only these products were tried.", "from_this_surface": [{"leaves_as": "ZrH(g)", "its_unpaired_electrons_in_r²SCAN+rVV10": 3, "energy_eV": {"r²SCAN+rVV10": 8.5, "RPBE": 7.61, "rev-vdW-DF2": 8.86}, "methods_on_the_sign": "they agree", "bonds_cut": {"Zr–N": 5}, "its_ligands": "It had 1 of its 1 ligand already.", "atoms_tried": 2, "largest_move_of_the_rest_Å": 0.14}], "from_the_starting_surface": [{"leaves_as": "Zr(g)", "its_unpaired_electrons_in_r²SCAN+rVV10": 4, "energy_eV": {"r²SCAN+rVV10": 8.88, "RPBE": 8.31, "rev-vdW-DF2": 9.48}, "methods_on_the_sign": "they agree", "bonds_cut": {"Zr–N": 5}, "atoms_tried": 1, "largest_move_of_the_rest_Å": 0.18}]}, "the_modified_layer": {"about": "All in r²SCAN+rVV10, as means over each group. For the surface's own atoms, two numbers are the values before and after the modification. Bonds are judged by distance. A back bond joins two of the starting surface's atoms, other than H and terminal groups, and counts as broken once it's 25% longer or another atom has gone into it. ICOHP (more negative for a stronger covalent bond, and not a bond energy) and the bond order ICOBI come from our DFT code's own, still provisional projection, and compare only between bonds of the same elements. Bader's charges are left out where their basins are in doubt. Löwdin's depend on the projection, and show only trends.", "added_atoms": [{"atoms": "2 H, bonded to 1 Zr", "height_over_those_Å": 1.93, "Bader_charge_e": -0.62, "Löwdin_charge_e": -0.36, "H–Zr": {"length_Å": 1.926, "ICOHP_eV": -3.61, "ICOBI": 0.7}}], "lowest_and_highest_added_atom_over_the_starting_top_Å": [2.0, 2.0], "mean_distance_to_the_nearest_like_added_atom_Å": {"H": 6.47}, "the_surface's_atoms": [{"atoms": "2 Zr, bonded to 1 H of the added atoms", "rise_Å": 0.23, "Bader_charge_e": [1.99, 2.15], "change_of_Löwdin_charge_e": 0.05, "back_bonds_an_atom": {"before": 5.0, "kept": 5.0}, "kept_back_bonds": {"to": "N", "length_Å": [2.268, 2.321], "ICOHP_eV": [-3.69, -3.22], "ICOBI": [0.581, 0.492]}}], "broken_back_bonds_in_the_cell": 0}, "levels_eV": {"work_function_before_and_after": {"r²SCAN+rVV10": [2.29, 3.93], "RPBE": [2.13, 3.84], "rev-vdW-DF2": [2.72, 4.25]}, "its_change": {"r²SCAN+rVV10": 1.64, "RPBE": 1.71, "rev-vdW-DF2": 1.53}}, "other_structures": {"others_that_r²SCAN+rVV10_relaxed_to_within_0.01_to_0.2_eV_a_cell": 2}, "structure": {"about": "Relaxed in r²SCAN+rVV10, in Cartesian Å, and without its 32 deepest atoms.", "cell": [[9.154, 0.0, 0.0], [0.0, 9.154, 0.0], [0.0, 0.0, 26.0]], "added": ["H 4.58 9.15 10.92", "H 0.00 4.57 10.92"], "others": ["Zr 9.15 4.58 9.00", "Zr 4.58 0.00 9.00", "N 4.58 2.30 8.87", "N 9.15 6.88 8.87", "N 2.28 0.00 8.87", "N 6.85 4.58 8.87", "N 2.30 4.58 8.87", "N 6.88 0.00 8.87", "N 4.58 6.85 8.87", "N 9.15 2.28 8.87", "Zr 6.87 6.87 8.79", "Zr 2.29 6.87 8.79", "Zr 2.29 2.29 8.79", "Zr 6.87 2.29 8.79", "Zr 0.00 0.00 8.77", "Zr 4.58 4.58 8.77", "N 0.00 0.00 6.63", "N 4.58 4.58 6.63", "N 6.87 6.87 6.62", "N 2.29 6.87 6.62", "N 2.29 2.29 6.62", "N 6.87 2.29 6.62", "N 9.15 4.58 6.60", "N 4.58 0.00 6.60", "Zr 6.89 4.58 6.57", "Zr 0.00 6.84 6.57", "Zr 6.84 0.00 6.57", "Zr 9.15 2.31 6.57", "Zr 2.26 4.58 6.57", "Zr 4.58 6.89 6.57", "Zr 2.31 0.00 6.57", "Zr 4.58 2.26 6.57"]}, "run_times": ["r²SCAN+rVV10 relaxation of the starting surface in our DFT code, with other functionals' single points (64 atoms): 1,320 s on 16 vCPUs (AMD EPYC).", "r²SCAN+rVV10 relaxations of a gas in our DFT code, with other functionals' single points, 4 runs (1 to 2 atoms): 29 to 853 s each on 8 vCPUs (AMD EPYC, Intel Xeon).", "relaxations with the treatment undone, on the learned potential PET-MAD-S (1.6): 35 s on 32 vCPUs (AMD EPYC 9755).", "r²SCAN+rVV10 relaxations of the surfaces that products leave behind, in our DFT code, with other functionals' single points, 2 runs (63 to 64 atoms): 620 to 654 s each on 32 vCPUs (AMD EPYC, Intel Xeon).", "basin hopping on the learned potentials PET-MAD-XS and PET-MAD-S (1.6), 2 runs (66 atoms): 421 to 776 s each on 16 vCPUs (AMD EPYC, Intel Xeon).", "r²SCAN+rVV10 relaxations of a coverage's candidates in our DFT code, with other functionals' single points (66 atoms): 1,194 s on 32 vCPUs (AMD EPYC).", "relaxations with a learned potential, and not DFT (66 atoms): 1 s on one shared H100.", "a look for atoms to remove, on the learned potential PET-MAD-S (1.6): 17 s on 32 vCPUs (AMD EPYC 9755)."]}